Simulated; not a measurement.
{"formula": "C9H10ClF2NPd", "space_group": "P-1", "property": "electric field gradients and quadrupole couplings", "method": {"name": "r²SCAN+rVV10", "program": "dft", "known_error": "In our tests on 74 crystals, 83 quadrupole couplings of various elements lay typically 10% from the measured ones, and within 25% four times in five, though small ones can be far off."}, "notes": ["The gradients are for atoms at rest. Vzz is the tensor's principal value of largest size. A coupling is the size of eQVzz/h, for the isotope's tabulated quadrupole moment Q (Stone, IAEA, INDC(NDS)-0833, 2021). A site's number counts its element's sites in the structure's order.", "Our tests had no ²H, and no ¹⁴N in a molecule. Where water or a CH₃, NH₃ or NH₄ group turns, a measured coupling is an average, and can be far smaller.", "The remaining notes are on the crystal's structure and ground state.", "In a crystal of molecules, the gap in r²SCAN+rVV10 was typically 35 to 45% narrower than by G₀W₀ in our tests."], "caution": "Some of these results are doubtful; see the notes after them.", "structure": {"cell": {"a": 7.337, "b": 8.33, "c": 8.917, "alpha": 80.07, "beta": 65.95, "gamma": 72.99}, "sites": [["N", "2i", 0.1545, 0.2137, 0.2306], ["H", "2i", -0.0005, 0.3323, 0.4561], ["H", "2i", 0.041, 0.5836, 0.849], ["H", "2i", 0.0472, 0.1097, 0.4746], ["H", "2i", 0.1496, 0.7669, 0.5956], ["H", "2i", 0.1386, 0.4731, 0.2042], ["H", "2i", 0.2232, 0.3745, 0.0165], ["H", "2i", 0.313, 0.6344, 0.2014], ["H", "2i", 0.3374, 0.0289, 0.6459], ["H", "2i", 0.3757, 0.2382, 0.3174], ["H", "2i", 0.4686, 0.2044, 0.1059], ["Pd", "2i", 0.1306, 0.024, 0.1206], ["C", "2i", 0.0029, 0.2223, 0.4025], ["C", "2i", 0.1169, 0.38, 0.1444], ["C", "2i", 0.3324, 0.8868, 0.2127], ["C", "2i", 0.3685, 0.1669, 0.2284], ["C", "2i", 0.3699, 0.2725, 0.6566], ["C", "2i", 0.3838, 0.712, 0.2354], ["C", "2i", 0.4192, 0.099, 0.6773], ["C", "2i", 0.4301, 0.9808, 0.2589], ["C", "2i", 0.4688, 0.3657, 0.6984], ["Cl", "2i", 0.1162, 0.8013, 0.0003], ["F", "2i", 0.2253, 0.3538, 0.5947], ["F", "2i", 0.4176, 0.5347, 0.6755]], "relaxed_in": "r²SCAN+rVV10", "starting_structure": "a measured one from the Crystallography Open Database"}, "values": {"sites": {"N": {"Vzz_1e21_V_per_m2": -4.93, "asymmetry": 0.07, "isotope": "14N", "quadrupole_coupling_size_MHz": 2.43, "highest_NQR_line_MHz": 1.87}, "H1": {"Vzz_1e21_V_per_m2": 2.69, "asymmetry": 0.08, "isotope": "2H", "quadrupole_coupling_size_MHz": 0.186, "highest_NQR_line_MHz": 0.143}, "H2": {"Vzz_1e21_V_per_m2": 2.78, "asymmetry": 0.07, "isotope": "2H", "quadrupole_coupling_size_MHz": 0.192, "highest_NQR_line_MHz": 0.148}, "H3": {"Vzz_1e21_V_per_m2": 2.79, "asymmetry": 0.05, "isotope": "2H", "quadrupole_coupling_size_MHz": 0.193, "highest_NQR_line_MHz": 0.147}, "H4": {"Vzz_1e21_V_per_m2": 2.77, "asymmetry": 0.07, "isotope": "2H", "quadrupole_coupling_size_MHz": 0.191, "highest_NQR_line_MHz": 0.147}, "H5": {"Vzz_1e21_V_per_m2": 2.73, "asymmetry": 0.07, "isotope": "2H", "quadrupole_coupling_size_MHz": 0.189, "highest_NQR_line_MHz": 0.145}, "H6": {"Vzz_1e21_V_per_m2": 2.77, "asymmetry": 0.07, "isotope": "2H", "quadrupole_coupling_size_MHz": 0.192, "highest_NQR_line_MHz": 0.147}, "H7": {"Vzz_1e21_V_per_m2": 2.92, "asymmetry": 0.06, "isotope": "2H", "quadrupole_coupling_size_MHz": 0.202, "highest_NQR_line_MHz": 0.155}, "H8": {"Vzz_1e21_V_per_m2": 2.86, "asymmetry": 0.07, "isotope": "2H", "quadrupole_coupling_size_MHz": 0.198, "highest_NQR_line_MHz": 0.152}, "H9": {"Vzz_1e21_V_per_m2": 2.63, "asymmetry": 0.07, "isotope": "2H", "quadrupole_coupling_size_MHz": 0.182, "highest_NQR_line_MHz": 0.139}, "H10": {"Vzz_1e21_V_per_m2": 2.64, "asymmetry": 0.07, "isotope": "2H", "quadrupole_coupling_size_MHz": 0.183, "highest_NQR_line_MHz": 0.14}, "Pd": {"Vzz_1e21_V_per_m2": null}, "C1": {"Vzz_1e21_V_per_m2": 3.19, "asymmetry": 0.06}, "C2": {"Vzz_1e21_V_per_m2": 3.14, "asymmetry": 0.12}, "C3": {"Vzz_1e21_V_per_m2": 2.76, "asymmetry": 0.19}, "C4": {"Vzz_1e21_V_per_m2": 3.14, "asymmetry": 0.29}, "C5": {"Vzz_1e21_V_per_m2": 4.4, "asymmetry": 0.67}, "C6": {"Vzz_1e21_V_per_m2": 1.95, "asymmetry": 0.44}, "C7": {"Vzz_1e21_V_per_m2": 2.1, "asymmetry": 0.23}, "C8": {"Vzz_1e21_V_per_m2": 2.07, "asymmetry": 0.34}, "C9": {"Vzz_1e21_V_per_m2": 4.35, "asymmetry": 0.76}, "Cl": {"Vzz_1e21_V_per_m2": -11.0, "asymmetry": 0.87, "Vzz_axis": "at 89° to its shortest bond (to Pd)", "isotope": "35Cl", "quadrupole_coupling_size_MHz": 21.7, "highest_NQR_line_MHz": 12.1}, "F1": {"Vzz_1e21_V_per_m2": 28.1, "asymmetry": 0.13}, "F2": {"Vzz_1e21_V_per_m2": 27.9, "asymmetry": 0.14}}}, "ground_state": {"method": "r²SCAN+rVV10", "program": "dft", "energy_above_hull_meV_per_atom": 256, "magnetic_order": "none"}, "notes_on_the_results": {"notes": ["In 10²¹ V/m², Vzz comes out as −8.39 (asymmetry 0.80) at Pd. That isn't given as a value, since it's what is left of large parts that cancel, on which our codes have disagreed.", "By Löwdin's projections, Cl's p orbital along the axis of Vzz holds 1.97 electrons, and the two across it 1.77 each on average. These counts move charge from anions to cations, so they compare only between sites with like neighbours, and to about 0.03 electron. In our tests an imbalance of under 0.2 electron followed the gradient poorly.", "Where the asymmetry is near 1, Vzz's sign and axis say little.", "The remaining notes are on the crystal's structure and ground state.", "Its volume ends 5% smaller than in the measured structure from which it began. The calculation leaves out thermal and zero-point expansion."]}, "run_times": {"this_property": ["r²SCAN+rVV10 single point with electric field gradients (48 atoms, 80 k-points): 30 s on 16 vCPUs (Intel Xeon).", "r²SCAN+rVV10 single point (48 atoms, 80 k-points): 37 s on 16 vCPUs (Intel Xeon).", "Together these used 18 vCPU-minutes."]}}